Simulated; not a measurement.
{"formula": "ZrTe2.25S0.75", "space_group": "P2_1/m", "property": "random alloy", "of": {"alloy": "Zr(Te1-xSx)3", "x": 0.25}, "method": {"name": "r²SCAN+rVV10 on a special quasirandom cell of 80 atoms, at 0 K and without the entropy of mixing", "program": "The DFT code, and icet 4.0 for the arrangement", "known_error": "We have no test on such alloys, and in our tests on eight alloys of two metals, the mixing energy missed the measured or fitted one by 17 meV per atom on average, and by 48 in Cu–Au."}, "notes": ["Neither end member was found to have moments, and the cell was calculated without spin.", "S is spread evenly over 3 kinds of site, though real atoms may prefer one.", "The formation energy is relative to ω-Zr (lower in r²SCAN+rVV10 than its usual form), trigonal Te and orthorhombic S₈."], "caution": "Some of these results are doubtful; see the notes after them.", "structure": {"cell": {"a": 5.742, "b": 3.895, "c": 10.201, "beta": 97.95}, "sites": [["Zr", "2e", 0.2122, 0.25, 0.3437], [{"Te": 0.75, "S": 0.25}, "2e", 0.0553, 0.25, 0.8198], [{"Te": 0.75, "S": 0.25}, "2e", 0.6125, 0.25, 0.828], [{"Te": 0.75, "S": 0.25}, "2e", 0.7366, 0.25, 0.4485]], "relaxed_in": "r²SCAN+rVV10", "starting_structure": "one between the relaxed ZrTe3 and ZrS3, both begun in the structure of ZrTe3, which is a measured one from the Crystallography Open Database"}, "values": {"mixing_energy_meV_per_atom": 44.3, "interaction_parameter_eV_per_shared_site": 0.315, "formation_energy_eV_per_atom": -0.939, "density_g_per_cm3": 5.91, "volume_Å3_per_atom": 28.24, "volume_above_vegards_law_percent": 3.9}, "ground_state": {"method": "r²SCAN+rVV10", "program": "dft", "energy_above_hull_meV_per_atom": 91}, "notes_on_the_results": {"notes": ["The cell has no gap in r²SCAN+rVV10, so HSE06 wasn't run.", "Among measured and predicted phases the hull is of ZrTe3 (P2_1/m), ZrS2 (P-3m1) and ZrTe5 (Cmcm), and lies 47 meV per atom below the end members in this structure, from which the mixing energy is taken.", "The mixing energy takes the end members on the cell's own k-points, and would be 44.4 meV per atom with them on their usual meshes. In our tests on small cells of metals, the k-points left errors of up to 4 meV per atom in the mixing energy.", "Two S atoms in the cell lie only 2.09 Å apart, against 2.73 for the nearest two of Te, so its values may be those of bonded pairs.", "The structure is the supercell's average, in ZrTe3's symmetry, and the atoms lie up to 0.57 Å from its sites. A learned potential took the relaxation's first steps, and DFT finished it."]}, "run_times": {"this_property": ["r²SCAN+rVV10 single point, 4 runs (8 atoms): from 11 s (150 k-points, spin-polarised, light settings) to 19 s (40 k-points, spin-polarised) on 4 vCPUs, summing to 55 s.", "r²SCAN+rVV10 relaxation (8 atoms, 168 k-points, 10 steps): 29 s on 16 vCPUs (Intel Xeon).", "r²SCAN+rVV10 relaxation (8 atoms, 392 k-points, 6 steps): 37 s on 4 vCPUs (AMD EPYC 9R45).", "r²SCAN+rVV10 single point with band energies (8 atoms, 192 k-points, bands at 282 k-points): 3 s on one H100 GPU.", "r²SCAN+rVV10 single point with density of states (8 atoms, 80 k-points, 640-point k-mesh for the density of states): 23 s on 4 vCPUs (Intel Xeon Gold 6455B).", "r²SCAN+rVV10+SOC single point with density of states (8 atoms, 80 k-points, 640-point k-mesh for the density of states): 25 s on 16 vCPUs (AMD EPYC).", "The learned potential PET-MAD, first guess at the structure, which DFT may not use (8 atoms): 13 s on 4 vCPUs (AMD EPYC).", "r²SCAN+rVV10 single point, 4 runs (8 atoms): from 7 s to 11 s (both of those: 80 k-points) on 4 vCPUs (AMD EPYC), summing to 34 s.", "r²SCAN+rVV10 single point, 3 runs: from 9 s (8 atoms, 480 k-points) to 3.8 min (80 atoms, 48 k-points) on 16 vCPUs (AMD EPYC), summing to 4.2 min.", "r²SCAN+rVV10 relaxation, 2 runs (8 atoms): 7 s (40 k-points, 4 steps) and 10 s (60 k-points, 8 steps) on 4 vCPUs (AMD EPYC).", "r²SCAN+rVV10 relaxation, 3 runs: from 8 s (8 atoms, 210 k-points, 3 steps) to 2.3 min (80 atoms, 2×2×2 k-mesh, 7 steps) on 16 vCPUs (AMD EPYC), summing to 2.6 min.", "r²SCAN+rVV10 single point with band energies (8 atoms, 60 k-points, bands at 125 k-points): 6 s on 16 vCPUs (AMD EPYC).", "r²SCAN+rVV10 single point with band energies, 3 runs (8 atoms): from 5 s (60 k-points, bands at 10 k-points) to 7 s (60 k-points, bands at 38 k-points) on 4 vCPUs (AMD EPYC), summing to 17 s.", "The learned potential PET-MAD, relaxations of the shaken end members, with the choice of their supercell (80 atoms): 52 s on 4 vCPUs (AMD EPYC).", "HSE06 single point with band energies, 3 runs (8 atoms, bands at 8 k-points): from 15 s (10 k-points) to 23 s (72 k-points) on 16 vCPUs (AMD EPYC), summing to 54 s.", "icet and the learned potential PET-MAD, search for a special quasirandom structure, and its relaxation to start DFT from (80 atoms): 87 s on 4 vCPUs (AMD EPYC).", "r²SCAN+rVV10+SOC single point with band energies (8 atoms, 10 k-points, bands at 8 k-points): 9 s on 4 vCPUs (AMD EPYC).", "Together these used 2.7 vCPU-hours and 3 s of an H100.", "Of these, the runs added for a random alloy's supercell (methods run: r²SCAN+rVV10, a learned potential, HSE06, r²SCAN+rVV10+SOC) used 2.6 vCPU-hours and 3 s of an H100.", "A calculation may also rest on runs that weren't added for it.", "Its runs, timed or not, include those on its pure end members."]}}